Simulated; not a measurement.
{"formula": "C12H8CuN2O4", "space_group": "C2/c", "property": "magnetic ground state among collinear orders", "method": {"name": "r²SCAN+rVV10", "program": "dft", "known_error": "On insulators without a U in our tests, it told rightly whether a magnet has a net moment or is an antiferromagnet in 124 of 135, missed measured ordered moments by 0.4 μB on average, and gave an order to 9 of 22 that really have none. Its competing phases and elements may have used any of our builds. Put on one zero, their energies agreed within 0.13 meV per atom in nine of ten, but about one magnetic run in fifty ended in another state."}, "notes": ["The moments are spins alone, and a site's is that within a sphere whose radius is about 0.4 of its atom's shortest bond.", "A label such as N1 counts that element's sites, in the structure's order.", "r²SCAN binds monovalent Cu in oxides too weakly against divalent Cu and the metal, by about 0.1 eV for each Cu atom in our test against measurement. So it makes Cu₂O unstable against CuO and Cu, though the real one is stable.", "Without a U, the gap in r²SCAN+rVV10 of a compound with moments on an open d shell can be several times too narrow."], "caution": "Some of these results are doubtful; see the notes after them.", "values": {"magnetic_order": "antiferromagnetic", "kind_of_order_is_decided_in_this_method": true, "net_moment_μB_per_formula_unit": 0.0, "site_moments_μB": {"N1": [0.06, -0.06], "N2": [0.04, -0.04], "Cu": [0.64, -0.64], "O1": [0.07, -0.07]}, "list_of_orders": [{"order": "the ground state's order (spins opposed in all of the Cu–Cu pairs at 5.36 Å, none at 7.45 Å and none at 7.75 Å)", "energy_meV_per_magnetic_atom": -0.5}, {"order": "spins opposed in none of the Cu–Cu pairs at 5.36 Å, none at 7.45 Å and all at 7.75 Å", "energy_meV_per_magnetic_atom": -0.4}, {"order": "spins opposed in half of the Cu–Cu pairs at 5.36 Å, all at 7.45 Å and half at 7.75 Å", "energy_meV_per_magnetic_atom": -0.4}, {"order": "spins opposed in all of the Cu–Cu pairs at 5.36 Å, all at 7.45 Å and half at 7.75 Å", "energy_meV_per_magnetic_atom": -0.4}, {"order": "parallel spins", "energy_meV_per_magnetic_atom": 0}]}, "structure": {"cell": {"a": 7.452, "b": 13.598, "c": 10.144, "beta": 91.86}, "sites": [["N", "4e", 0, 0.0745, 0.25], ["N", "4e", 0, 0.7943, 0.25], ["H", "4e", 0, 0.3529, 0.25], ["H", "4e", 0, 0.5113, 0.25], ["H", "8f", 0.1279, 0.211, 0.9323], ["H", "8f", 0.1318, 0.3956, 0.9419], ["H", "8f", 0.156, 0.2631, 0.4307], ["Cu", "4e", 0, 0.936, 0.25], ["C", "4e", 0, 0.2732, 0.25], ["C", "4e", 0, 0.5909, 0.25], ["C", "8f", 0.0712, 0.2557, 0.853], ["C", "8f", 0.0727, 0.3575, 0.8573], ["C", "8f", 0.0846, 0.1206, 0.3494], ["C", "8f", 0.087, 0.2225, 0.3527], ["C", "8f", 0.1701, 0.0495, 0.4474], ["O", "8f", 0.1586, 0.0413, 0.9114], ["O", "8f", 0.2412, 0.0793, 0.5513]], "relaxed_in": "r²SCAN+rVV10", "starting_structure": "a measured one from the Crystallography Open Database"}, "ground_state": {"method": "r²SCAN+rVV10", "program": "dft", "energy_above_hull_meV_per_atom": 231}, "notes_on_the_results": {"notes": ["By their coarse meshes of k-points, the list's energies can be several meV off.", "The lowest orders that were compared lie within 1 meV per magnetic atom of each other, so in this method the crystal would order only below about 10 K, if at all, unless other pairs of spins couple more strongly.", "Spins are opposed in all of the Cu–Cu pairs at 5.36 Å and in none at 7.45 Å. The spins form alternating (001) layers, 5.1 Å apart.", "This is the lowest state found from ten collinear starts. The list's distances and energies, per Cu, are from rougher runs with fewer k-points, on the structure relaxed from parallel spins. With the full k-points, and relaxed only where that promised a gain, this state lies 0.5 meV per Cu below parallel spins. Relaxing this order promised next to no gain, so its structure is the one to which the parallel start relaxed. The list leaves out further states, from −0.3 up."]}}